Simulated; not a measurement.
{"formula": "As2SeS2", "space_group": "P2_1/c", "property": "point defect", "of": {"defect": "N on Se's site"}, "method": {"name": "HSE06 supercell at one k-point, with the atoms held where r²SCAN+rVV10 left them after a search in PBEsol, and corrected for its size", "program": "VASP 6.6.1, with our DFT code for the band gap and the permittivities, and pydefect 0.10.1 for the correction", "known_error": "Only two deep acceptors' levels were checked, which were 0.06 and 0.13 eV deeper than measured."}, "notes": ["Charges from +1 to −1 were calculated, in a supercell of 60 atoms whose images lie 9.5 Å apart. There, at one mean-value k-point, away from Γ, VASP relaxed nine defect structures with PBEsol, and then, with r²SCAN+rVV10, the best at each charge that the defect held. A relaxation stops, often at its first step in the second functional, once it is predicted to gain under 4 meV more in the first or 8 meV in the second, and that gain is counted. One that runs out of steps may have up to 50 meV left. The size correction (after Kumagai and Oba) uses a static permittivity of 7.8 to 15.4 by axis.", "Only the nearest neighbours are listed, so longer bonds may be left out.", "The remaining notes are on the crystal's structure and ground state.", "The gap in r²SCAN+rVV10 is typically 20 to 30% too narrow, by our tests."], "caution": "The crystal's structure or ground state is in some doubt; see the notes after the results.", "values": {"host_band_gap_eV": 1.79, "stable_charges": [1, 0, -1], "transition_levels": [{"charges": "+1/0", "above_valence_band_eV": 0.34, "below_conduction_band_eV": 1.45}, {"charges": "0/-1", "above_valence_band_eV": 0.62, "below_conduction_band_eV": 1.17}]}, "structure": {"cell": {"a": 4.483, "b": 9.458, "c": 11.921, "beta": 107.48}, "sites": [["As", "4e", 0.053, 0.1288, 0.2785], ["As", "4e", 0.2881, 0.673, 0.9833], ["Se", "4e", 0.1802, 0.0825, 0.6633], ["S", "4e", 0.0602, 0.7044, 0.5987], ["S", "4e", 0.3688, 0.6313, 0.3831]], "relaxed_in": "r²SCAN+rVV10", "starting_structure": "a calculated one from the Alexandria database"}, "ground_state": {"method": "r²SCAN+rVV10", "program": "our DFT code", "energy_above_hull_meV_per_atom": 20, "magnetic_order": "none"}, "notes_on_the_results": {"notes": ["VASP then ran HSE06 on four of the defect's structures and on the perfect cell, with the atoms held. Those are the states that were stable in r²SCAN or might become so, and the hybrid hasn't tested any other charge. The valence-band top is the perfect cell's highest level, moved by r²SCAN's step from its k-point to the true top, and the gap of 1.8 eV is HSE06's by our DFT code.", "As the Fermi level rises through the gap, the defect's charge goes from +1 to 0, then −1. (+1/0) lies 0.34 eV above the valence-band top and 1.45 eV below the conduction-band bottom. (0/−1) lies 0.62 eV above the valence-band top and 1.17 eV below the conduction-band bottom.", "Counting from the valence-band top, the study from r²SCAN+rVV10's energies, in the same gap, has (+1/0) at 0.22 eV; (0/−1) at 0.63 eV.", "At a charge of −1, it has 2 As at 1.81 Å, where Se had 2 As at 2.45 Å, and lies 0.8 Å off the site. At a charge of 0, with one unpaired electron and 37% of the atoms' spin on one N, it has 2 As at 1.78 to 1.83 Å, where Se had 2 As at 2.45 Å, and lies 0.7 Å off the site. At a charge of +1, it has 2 As at 1.74 to 1.85 Å, where Se had 2 As at 2.45 Å, and lies 1.0 Å off the site, and one S atom has moved 1.2 Å off its site, and two S have formed a bond of 2.06 Å.", "The remaining notes are on the crystal's structure and ground state.", "The crystal lies 20 meV per atom above another structure of this formula, one from our own calculations in space group P2_1/c too but with its atoms arranged differently."]}, "run_times": {"this_property": ["Our DFT code, r²SCAN single point, 2 runs (20 atoms): 12 s (20 k-points) and 32 s (84 k-points) on 4 vCPUs (Intel Xeon 6975P-C).", "Our DFT code, r²SCAN single point with band energies, 2 runs (20 atoms, 20 k-points): 24 s (bands at 19 k-points) and 32 s (bands at 63 k-points) on 4 vCPUs.", "Our DFT code, r²SCAN single point with band energies (20 atoms, 48 k-points, bands at 4 k-points): 7 s on 16 vCPUs (AMD EPYC).", "Our DFT code, HSE06 single point with band energies (20 atoms, 45 k-points, bands at 2 k-points): 4.6 min on 32 vCPUs (AMD EPYC).", "Our DFT code, r²SCAN DFPT Γ-point phonons, permittivity and Born charges with their ground state (20 atoms, 48 k-points, further k-points of its own for the field's response): 8 s on one H100 GPU.", "pydefect, finite-size charge corrections, 13 runs: 2 to 3 s each on 4 vCPUs, summing to 27 s.", "Its runs, timed or not, include those on the perfect crystal, and the semilocal search for the defect's structures."]}}